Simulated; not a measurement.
{"formula": "CoSb(PO4)2", "space_group": "P-1", "property": "magnetic ground state among collinear orders", "method": {"name": "r²SCAN+U (U = 2.3 eV on Co)", "program": "dft", "known_error": "On oxides and halides with a U in our tests, it told rightly whether a magnet has a net moment or is an antiferromagnet in 158 of 184, missed measured ordered moments by 0.3 μB on average, and gave an order to 10 of 11 that really have none. Its competing phases and elements may have used any of our builds. Put on one zero, their energies agreed within 0.13 meV per atom in nine of ten, but about one magnetic run in fifty ended in another state."}, "notes": ["The moments are spins alone, and a site's is that within a sphere whose radius is about 0.4 of its atom's shortest bond.", "A label such as Co1 counts that element's sites, in the structure's order.", "The values with spin–orbit coupling rest on a further run, with no atom moved and the spins started along c. All the others leave it out.", "In our tests on oxides, the gap in r²SCAN with a U missed measured ones by 0.5 eV on average, and was about as often too wide as too narrow."], "caution": "Some of these results are doubtful; see the notes after them.", "values": {"magnetic_order": "ferrimagnetic", "kind_of_order_is_decided_in_this_method": false, "net_moment_μB_per_formula_unit": 0.0, "site_moments_μB": {"Co1": 2.57, "Co2": -2.52, "O2": 0.03, "O14": -0.03, "O15": -0.03}, "with_spin_orbit": {"sizes_of_spin_moments_μB": {"Co": 2.55}}, "without_it_on_the_same_k_points": {"sizes_of_spin_moments_μB": {"Co": 2.55}}, "list_of_orders": [{"order": "spins opposed in all of the Co1–Co1 pairs at 4.86 Å, all of the Co1–Co2 pairs at 5.03 Å, all of the Co2–Co2 pairs at 6.12 Å and all of the Co1–Co2 pairs at 6.50 Å", "energy_meV_per_magnetic_atom": -1.7}, {"order": "spins opposed in all of the Co1–Co1 pairs at 4.86 Å, all of the Co1–Co2 pairs at 5.03 Å, all of the Co2–Co2 pairs at 6.12 Å and none of the Co1–Co2 pairs at 6.50 Å", "energy_meV_per_magnetic_atom": -1.7}, {"order": "spins opposed in none of the Co1–Co1 pairs at 4.86 Å, all of the Co1–Co2 pairs at 5.03 Å, all of the Co2–Co2 pairs at 6.12 Å and none of the Co1–Co2 pairs at 6.50 Å", "energy_meV_per_magnetic_atom": -1.7}, {"order": "the ground state's order (spins opposed in none of the Co1–Co1 pairs at 4.86 Å, all of the Co1–Co2 pairs at 5.03 Å, none of the Co2–Co2 pairs at 6.12 Å and all of the Co1–Co2 pairs at 6.50 Å)", "energy_meV_per_magnetic_atom": -1.7}, {"order": "parallel spins", "energy_meV_per_magnetic_atom": 0}]}, "structure": {"cell": {"a": 4.863, "b": 9.871, "c": 12.564, "alpha": 89.55, "beta": 89.64, "gamma": 82.71}, "sites": [["Co", "2i", 0.1541, 0.2946, 0.115], ["Co", "2i", 0.1046, 0.2787, 0.6722], ["Sb", "2i", 0.2779, 0.824, 0.1054], ["Sb", "2i", 0.438, 0.7942, 0.6251], ["P", "2i", 0.0967, 0.3954, 0.369], ["P", "2i", 0.1873, 0.3963, 0.8815], ["P", "2i", 0.2765, 0.9205, 0.8576], ["P", "2i", 0.3548, 0.9103, 0.3888], ["O", "2i", 0.0941, 0.5457, 0.3683], ["O", "2i", 0.1403, 0.5499, 0.8766], ["O", "2i", 0.1079, 0.6537, 0.1201], ["O", "2i", 0.1957, 0.8427, 0.3052], ["O", "2i", 0.2001, 0.6436, 0.6264], ["O", "2i", 0.1307, 0.8296, 0.9364], ["O", "2i", 0.2751, 0.3184, 0.2745], ["O", "2i", 0.2836, 0.3265, 0.4611], ["O", "2i", 0.2064, 0.8695, 0.7422], ["O", "2i", 0.2337, 0.871, 0.5007], ["O", "2i", 0.1501, 0.0691, 0.8686], ["O", "2i", 0.3503, 0.3353, 0.9797], ["O", "2i", 0.2976, 0.0692, 0.3757], ["O", "2i", 0.3505, 0.3317, 0.7854], ["O", "2i", 0.3369, 0.1256, 0.6131], ["O", "2i", 0.4142, 0.1021, 0.1259]], "relaxed_in": "r²SCAN+U (U = 2.3 eV on Co)", "starting_structure": "a calculated one from the Materials Project"}, "ground_state": {"method": "r²SCAN+U", "program": "dft", "energy_above_hull_meV_per_atom": 60}, "notes_on_the_results": {"notes": ["By their coarse meshes of k-points, the list's energies can be several meV off.", "The crystal's relaxation moved far from the starting structure.", "The magnetic order is undecided, since the lowest states are too close to rank with confidence. One of them has a net moment of 1.5 μB per formula unit, and the values are for another. Spins are parallel out to 4.86 Å, and opposed in all of the Co1–Co2 pairs at 5.03 Å and in none of the Co1–Co1 pairs at 5.04 Å.", "This is the lowest state found from 35 collinear starts. The list's distances and energies, per Co, are from rougher runs with fewer k-points, on the structure relaxed from parallel spins. With the full k-points, and relaxed only where that promised a gain, this state lies 1.7 meV per Co below parallel spins. Relaxing this order promised next to no gain, so its structure is the one to which the parallel start relaxed. In the rougher runs, an opposed order at −1.6 meV per Co has a gap in r²SCAN+U that is 0.08 eV wider than parallel spins'. The list leaves out further states, from −1.7 up.", "The electrons with a U may settle in several states, and this is the lowest that a search found in this cell."]}}